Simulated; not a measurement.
{"formula": "FeOCl", "space_group": "Pmmn", "property": "the elastic constants, and the bulk, shear and Young's moduli", "method": {"name": "small strains, starting from the crystal as relaxed in BLYP", "program": "our DFT code", "run_in": "BLYP", "as_run": ["Our DFT code strained the relaxed crystal, in BLYP."], "by_quantity": ["elastic constant C₁₁, elastic constant C₁₂, elastic constant C₁₃, elastic constant C₃₃, elastic constant C₄₄, elastic constant C₆₆: BLYP; from a calculation that gave no moduli"], "in_general": "The cell is strained slightly along each independent direction, its atoms are relaxed, and the elastic constants are read from the stresses, in the ground state's own method and magnetic order. The moduli are Hill's means for a dense polycrystal at 0 K. They say how a perfect crystal gives at first, and nothing of when it yields or breaks. Our DFT code, VASP or ABINIT gives the forces and stresses, and our own scripts fit the constants to them. Outside our DFT code they also relax the atoms, and they correct VASP's stress for its cutoff."}, "notes": ["Our DFT code strained the relaxed crystal, in BLYP."], "caution": "Some of these results are doubtful; see the notes after them.", "structure": {"origin_choice": 2, "cell": {"a": 3.45, "b": 3.702, "c": 12.314}, "sites": [["Fe", "2a", 0.25, 0.25, 0.0788], ["O", "2b", 0.25, 0.75, 0.0334], ["Cl", "2b", 0.25, 0.75, 0.7855]], "relaxed_in": "BLYP", "starting_structure": "a measured one from the Crystallography Open Database"}, "values": {"bulk_modulus_in_GPa": null, "shear_modulus_in_GPa": null, "Young's_modulus_in_GPa": null}, "notes_on_the_results": {"notes": ["Elastic constants in GPa (atoms relaxed under strains of about 1%, x along a and y in the plane of a and b, averaged over magnetic domains): C₁₁ = 71.3, C₁₂ = 33.8, C₁₃ = −0.1, C₂₂ = 76.2, C₂₃ = 0.1, C₃₃ = 0.1, C₄₄ = 0.0, C₅₅ = 0.3, C₆₆ = 29.4.", "No moduli are given, since the strain ε₃ costs too little to tell whether the crystal is mechanically stable."], "on_the_method": {"caveats": ["Its layers, chains or molecules are all but unbound in this functional, so its volume probably depends on where the relaxation stopped."]}}, "run_times": {"this_calculation": ["Our DFT code, BLYP relaxation in a fixed cell for the elastic constants, 9 runs (12 atoms, 720 k-points, spin-polarised): from 77 s (1 step) to 5.3 min (5 steps) on 16 vCPUs, summing to 30 min.", "Our DFT code, BLYP single point for the elastic constants (12 atoms, 720 k-points, spin-polarised): 40 s on 16 vCPUs (Intel Xeon).", "Together these used 8.1 vCPU-hours."]}}